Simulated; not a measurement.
{"material": "amorphous Sc₀.₈Pr₀.₂O₁.₅ on GaN", "family": "amorphous insulators on GaN and silicon carbide", "design": {"channel": "GaN", "host": "Sc", "guest": "Pr", "share": 0.2, "nitrogen": 0}, "what": "band alignment of amorphous Sc₀.₈Pr₀.₂O₁.₅ on GaN(0001)", "method": "The line-up is the mean of 10 stacks in r²SCAN, and the insulator's edges are the median of 6 vibrating cells in dielectric-dependent PBE0. All were quenched with the learned potential PET-MAD. The channel's edges are HSE06's, with spin–orbit coupling. The code is our DFT code, but for the channel's lattice and spin–orbit shift and the permittivity, which are VASP's. The interfaces are abrupt, with no interlayer. A stack has a gap if r²SCAN gives it over 0.3 eV at its one k-point. The others are averaged in, and the barriers are unsound if they are the majority. VASP is version 6.6.1, in our patched build r9 for the channel, and our patched build r10 for the permittivity. Stacks and cells of the glass are tested by their structures, with limits of our own, and those that fail are left out of the means. A stack fails if no chain of bonds leads through its insulator, if it holds a molecule of N₂, or if it partly crystallised. A cell of the glass fails for either of the last two reasons, and also counts as partly crystallised if neighbouring cations' bond-order vectors q₆ overlap by over 0.5 on average. One with a bond between two anions is also run in r²SCAN on 2×2×2 k-points, and fails unless it has a gap of at least 0.5 eV there. Any that fail several tests are counted under only one. The method's own check against measurements was made without these tests. PET-MAD gives forces in two ways, as the gradient of its energy and by a quicker direct prediction, which needn't agree with it. The glass alone was quenched with the gradient. The stacks, and the glasses in the method's own check against measurements, were quenched with the direct forces. On average, the middles of the stacks' films are 85% as dense as the glass. The optical permittivity is from r²SCAN in VASP.", "check_against_measurements": {"summary": "Barriers for holes were compared with 18 photoemission values from three groups, mostly of simple oxides on GaN. A change of insulator within one group's values was 0.63 eV off, against 1.03 eV for predicting no change, but among the metal oxides alone it was hardly better than predicting no change. Barriers for electrons failed the same check (1.6 eV off, no better than no change), and oxynitrides, the interface's own dipole and the other properties are unchecked.", "properties": {"barrier for holes": {"bar": "missed, with an error in a change of 0.63 eV, where 0.5 was allowed and predicting no change gives 1.03", "least_change_taken_as_resolved": "0.65 eV"}}, "failed": {"barrier for electrons": "an error in a change of 1.63 eV, against a bar of 0.50 and 1.60 for predicting no change"}}, "known_limit": "Against 12 measured cases on GaN and SiC, ten of this method's conduction edges were within about 0.8 eV, as often high as low. MgO's was about 3 eV too low, and that of an oxide of Al and Ti 1.5 eV too high. So a change in the barrier for electrons between insulators was no better than predicting none. Where our DFT code holds a lanthanide's 4f shell in the core, it uses pslibrary's PAW files with an added f projector. That projector was set by agreement with VASP, so a repeat in VASP isn't wholly independent.", "caveats": ["The learned potential treated Pr as La. DFT has Pr with its 4f shell in the core, so the edges leave out any 4f levels.", "By our own rule, a cell is partly crystallised if its cations' strongest Bragg peak is over half a perfect crystal's. Glassy ones have 0.15 to 0.4 of it, and some lie between.", "The hybrid's gaps of these glasses can miss those of real films by about 2 eV either way. Silica's is 9.9 eV against a measured 8.9 (Afanas'ev and Stesmans, 2000), and MgO's barriers on GaN are 2.3 eV for holes and 0.1 for electrons, against a measured 1.2 and 2.8 (Supardan and colleagues, 2019)."], "percent_of_stacks_with_a_gap": 100.0, "channel_gap_ev": 3.154, "values": {"electron_barrier_ev": 1.651, "hole_barrier_ev": 0.802, "insulator_gap_ev": 5.608, "density_g_cm3": 4.355, "optical_permittivity": 4.126}, "standard_errors_of_sampling": {"electron_barrier_ev": 0.135, "hole_barrier_ev": 0.116, "insulator_gap_ev": 0.183, "density_g_cm3": 0.029, "optical_permittivity": 0.027}, "tests_of_the_structures": {"stacks": {"calculated": 10, "passed": 10}, "cells_of_the_glass": {"calculated": 6, "passed": 6}}, "definitions": "The barrier for holes is the channel's valence edge less the insulator's, and that for electrons is the insulator's conduction edge less the channel's. By our own rule, the glass's valence edge passes over one filled level for every 20 anions, which in oxides usually puts it 0.2 to 0.7 eV under the highest, and with nitrogen can put it further. Its conduction edge passes over up to as many empty levels that are spread over fewer than ten atoms.", "run_times": ["r²SCAN and HSE06 on the channel's crystal in our DFT code (4 atoms): 11 s on 16 vCPUs (Intel Xeon).", "melt and quench of the insulator on the channel with PET-MAD, 10 runs (287 atoms): 831 to 2,066 s each on 16 vCPUs (AMD EPYC).", "r²SCAN relaxation of the stack in our DFT code, 10 runs (377 atoms): 395 to 1,135 s each on 16 vCPUs (AMD EPYC, Intel Xeon).", "melt, quench and vibrations of the glass with PET-MAD, on its energy's gradient, 6 runs (100 atoms): 3,071 to 3,277 s each on 4 vCPUs (AMD EPYC).", "r²SCAN relaxation of the glass in our DFT code, 6 runs (100 atoms): 105 to 615 s each on 16 vCPUs (AMD EPYC, Intel Xeon).", "levels of the glass in our DFT code, once with HSE06 and twice with dielectric-dependent PBE0, 6 runs (100 atoms): 379 to 665 s each on 16 vCPUs (Intel Xeon)."]}